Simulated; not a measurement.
{"formula": "Ba2V2O7", "space_group": "C2/m", "property": "band gap under pressure", "method": {"name": "r²SCAN, from cells of slightly less and more volume with the shape and atoms relaxed, at 0 K", "program": "dft", "known_error": "In our tests of r²SCAN on nine mostly stiff crystals without moments, the gap's dE/d ln V was on average 1.0 eV from the measured one and its dE/dP 7 meV per GPa, though a soft crystal's error per GPa can be many times that."}, "notes": ["The remaining notes are on the crystal's structure and ground state.", "In our tests on thirteen oxides of pentavalent V, the gap in r²SCAN was from 13% narrower than the measured one to 30% wider, and more often wider."], "caution": "Some of these results are doubtful; see the notes after them.", "values": {"gap_slope_with_pressure_meV_per_GPa": null, "gap_slope_with_log_volume_eV": null, "least_direct_gap_slope_with_log_volume_eV": null, "hydrostatic_bulk_modulus_GPa": 40.8}, "structure": {"cell": {"a": 8.005, "b": 10.128, "c": 5.053, "beta": 99.84}, "sites": [["Ba", "4g", 0, 0.2951, 0], ["V", "4i", 0.2138, 0, 0.43], ["O", "2c", 0, 0, 0.5], ["O", "4i", 0.3537, 0, 0.7186], ["O", "8j", 0.2426, 0.1368, 0.2519]], "relaxed_in": "r²SCAN", "starting_structure": "a calculated one from the Alexandria database"}, "ground_state": {"method": "r²SCAN", "program": "dft", "energy_above_hull_meV_per_atom": 64, "band_gap_eV": 3.71, "magnetic_order": "none"}, "notes_on_the_results": {"notes": ["With 2% less and more volume (steps of 0.02 in ln V), and the shape and atoms relaxed, the pressure changes by +0.78 and −0.85 GPa, which is a bulk modulus of 40.8 GPa. Each 1% of volume changes a by 0.01%, b by 0.69% and c by 0.37%, and the angles too.", "The r²SCAN gap changes by −13 meV when squeezed and by +5 meV when stretched. Those make no single slope. The squeezed side alone gives a dE/d ln V of 0.67 eV and the stretched side 0.26, and neither counts as a result.", "The least direct gap changes by −34 meV when squeezed and by +25 meV when stretched. Those make no single slope. The squeezed side alone gives a dE/d ln V of 1.72 eV and the stretched side 1.24, and neither counts as a result.", "Its elastic constants didn't settle whether the structure is mechanically stable, and these results are for it with its symmetry kept.", "The remaining notes are on the crystal's structure and ground state.", "The crystal lies 64 meV per atom above another structure of this formula, one from the Materials Project in space group P-1."]}, "run_times": {"this_property": ["r²SCAN relaxation in a fixed cell, 9 runs (11 atoms, 200 k-points): from 7 s (3 steps) to 20 s (5 steps) on 16 vCPUs (AMD EPYC), summing to 2.0 min.", "r²SCAN single point with band energies, 3 runs (11 atoms, 48 k-points, bands at 52 k-points): 8 to 12 s each on 4 vCPUs (AMD EPYC), summing to 31 s.", "Together these used 34 vCPU-minutes."]}}